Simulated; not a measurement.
{"material": "amorphous SiO₂/largely crystalline HfO₂ with an oxide layer of 75% U and 25% B", "family": "dipole layers between amorphous silica and largely crystalline hafnia", "design": {"dopant": "U", "codopant": "B", "share": 25}, "added_cations_1e14_per_cm2": {"B": 1.81, "U": 5.44}, "method": "Learned potentials made this structure. NEP89 quenched the two films, and PET-MAD relaxed them, and then, with every mass set to 25 u, melted the middle of the stack at 5000 K, held it at 3200 K for 4.5 ps, cooled it to 1400 K in 9 ps and then to 100 K, and relaxed it. r²SCAN at 500 eV (PAW, Γ point, dipole correction) then relaxed it for up to 12 steps, towards 0.12 eV/Å. Atoms tagged 0 stayed where the potentials put them, and those tagged 2 moved as one body. The undoped stacks' and crystalline oxides' values were calculated beforehand in the DFT code, with the same PAW files. A threshold shift is the vacuum step of a blank, which is the same stack with a layer of HfO₂, less this stack's.", "check_against_measurements": "This method missed its check: for six elements, differences between mean shifts were 0.32 V off, where 0.25 was allowed and predicting no change gives 0.44. That supports a large change's direction, and not its size. The other quantities are unchecked. No measured shift was compared for B. No measured shift was compared for U.", "limits": "There is no silicon channel, gate metal or fixed charge, and the layer was put at the interface by hand. The potentials have no explicit long-range electrostatics. PET-MAD's energies favour large dipoles more than r²SCAN's do, so it probably exaggerates differences between layers. The slab's free faces can set its gap. The melt's height is fixed by an assumed volume for each oxide, which the added thickness mostly repeats.", "note": "This is one small glass. Its step scatters from glass to glass by 0.6 to 1.2 V, depending on the layer, so only the mean of many is a prediction. A state's shares are as the DFT code divides it among the atoms, and another division would give other shares.", "zero_of_the_shifts": "The blank only adds HfO₂ to HfO₂, which should shift nothing, yet its vacuum step lies 0.26 ± 0.05 V from that of the stack with no layer, for an unknown cause. So the zero of these shifts is unsure by about that much, and those from the blank were mostly more negative than the measured ones.", "threshold_shift_of_all_cells_V": {"mean": -0.336, "standard_error": 0.064, "cells": 117, "mean_from_the_stack_with_no_layer": -0.076}, "r2SCAN": {"vacuum_step_hafnia_less_silica_eV": -0.799, "slab_gap_eV": 1.596, "highest_filled_state_shares": {"O": 0.93, "Si": 0.0, "Hf": 0.05, "B": 0.01, "U": 0.01}, "lowest_empty_state_shares": {"O": 0.09, "Si": 0.0, "Hf": 0.0, "B": 0.0, "U": 0.91}, "threshold_shift_V": -1.042, "largest_force_left_eV_per_angstrom": 0.116, "dopants": {"B": {"effective_coordination_number": 3.38, "oxygen_bond_angstrom": 1.421, "share_of_its_oxygens_on_Si": 0.14, "share_of_its_oxygens_on_Hf": 0.71}, "U": {"effective_coordination_number": 4.27, "oxygen_bond_angstrom": 1.987, "share_of_its_oxygens_on_Si": 0.0, "share_of_its_oxygens_on_Hf": 0.69}}, "Si_O_Si_bridges": 45, "oxygens_on_one_Si": 6, "O_O_bonds": 0}, "structure_from_the_learned_potentials": {"cell_angstrom": [10.5, 10.5, 30.0], "elements": "O Si O Si O O Si Si O Si O Si O O O O Si O O O O Si Si O O O Si O O O O O Si O O O O Si O O O O Si O O Si Si Si O O O Si O O Si O O O O O O Si Si O O O O O Si Si Si Si O Hf O O Hf O O O Hf Hf O O O Hf O Hf O Hf O O Hf O O O O Hf O O O O O Hf Hf O O Hf Hf O O Hf Hf O Hf O O Hf O O O O O O O O Hf O Hf O Hf O O O O O O Hf O O O Hf Hf Hf O O O O B O O O U O U O O O O O O O O U O O O U U O O U B", "tags": "00111000011111000101011110011001010101110110101111110011011000000000001111222222211212111121222212111111212122222222212111122221112212121111211111111111111111111111111111111", "positions_angstrom": [[10.264, 2.8, 5.349], [2.263, 7.018, 6.893], [2.229, 5.922, 10.826], [8.885, 0.209, 11.395], [4.287, 7.331, 10.583], [3.798, 2.827, 8.138], [10.419, 5.594, 7.389], [8.931, 3.667, 5.858], [3.517, 6.931, 5.89], [5.073, 6.969, 11.993], [7.616, 0.142, 10.305], [3.978, 2.645, 9.738], [8.111, 4.229, 11.63], [5.316, 1.714, 9.915], [2.628, 7.058, 8.474], [5.298, 7.05, 7.714], [6.586, 6.3, 8.306], [9.022, 9.566, 12.567], [7.691, 7.498, 8.371], [8.862, 6.425, 10.508], [1.378, 5.684, 6.71], [10.018, 9.31, 13.858], [5.03, 9.817, 12.39], [4.184, 4.101, 10.452], [10.429, 0.276, 10.711], [4.754, 1.205, 6.197], [3.985, 2.627, 6.534], [6.354, 0.041, 13.007], [0.523, 0.169, 17.425], [5.816, 10.239, 8.167], [1.142, 0.468, 5.979], [5.012, 8.267, 12.911], [9.658, 3.0, 8.419], [8.162, 6.37, 16.671], [2.437, 2.69, 5.985], [5.538, 10.029, 15.142], [10.167, 6.987, 8.165], [7.549, 5.618, 11.003], [2.463, 3.826, 12.424], [9.692, 6.111, 19.011], [7.506, 3.908, 5.071], [5.224, 9.805, 10.773], [6.053, 0.239, 9.748], [3.308, 9.922, 7.289], [8.874, 2.563, 9.723], [5.055, 7.336, 6.127], [0.548, 9.525, 9.853], [9.054, 7.403, 9.239], [6.561, 5.512, 9.718], [8.756, 1.687, 12.128], [9.61, 8.768, 9.801], [3.271, 4.896, 11.554], [1.452, 8.335, 6.385], [1.031, 9.946, 8.386], [2.717, 7.286, 10.07], [2.569, 2.118, 10.429], [5.306, 8.948, 5.903], [1.753, 8.565, 10.443], [6.628, 6.472, 12.019], [5.923, 6.235, 5.261], [10.247, 4.506, 8.571], [1.723, 9.815, 6.964], [6.281, 4.722, 5.833], [6.855, 5.044, 7.322], [4.933, 3.802, 5.905], [8.547, 2.899, 7.24], [9.44, 5.187, 6.168], [0.447, 2.175, 7.834], [0.943, 2.064, 6.264], [4.836, 10.209, 6.862], [1.625, 2.635, 11.693], [9.124, 3.004, 11.262], [10.334, 8.322, 20.596], [7.277, 9.652, 19.591], [0.465, 6.524, 24.865], [0.46, 8.966, 24.927], [9.214, 2.578, 24.504], [2.211, 6.573, 22.906], [3.96, 6.523, 24.864], [2.212, 1.326, 22.922], [2.211, 7.819, 24.496], [2.451, 6.494, 20.746], [0.431, 2.842, 20.99], [9.211, 9.298, 23.114], [0.203, 3.346, 11.316], [5.714, 2.578, 24.504], [2.253, 0.252, 19.361], [5.599, 1.973, 20.845], [5.663, 0.521, 19.352], [2.151, 1.692, 20.842], [5.708, 6.577, 22.906], [7.48, 2.788, 21.524], [0.464, 5.161, 23.388], [2.212, 4.044, 23.107], [7.463, 8.966, 24.929], [0.462, 3.723, 24.923], [10.415, 0.158, 14.744], [9.212, 7.822, 24.497], [3.95, 7.908, 21.192], [0.455, 0.288, 21.237], [7.468, 0.242, 21.281], [4.41, 6.267, 18.991], [10.15, 4.378, 17.324], [3.878, 9.386, 19.783], [3.962, 10.413, 23.405], [7.475, 5.26, 21.075], [9.215, 6.574, 22.91], [9.181, 1.701, 20.908], [7.463, 10.414, 23.407], [5.714, 4.049, 23.109], [7.463, 1.281, 24.882], [2.212, 2.576, 24.505], [0.462, 10.413, 23.405], [9.216, 4.044, 23.105], [7.465, 5.16, 23.386], [0.465, 1.279, 24.881], [3.96, 8.964, 24.925], [0.157, 4.272, 19.411], [3.963, 1.278, 24.88], [7.219, 3.964, 15.212], [6.267, 3.557, 19.749], [2.184, 8.159, 19.378], [3.898, 0.182, 21.32], [5.713, 9.302, 23.117], [7.466, 3.723, 24.919], [5.713, 1.33, 22.922], [5.711, 7.82, 24.496], [5.64, 8.454, 19.46], [3.161, 5.803, 17.579], [8.886, 1.826, 16.64], [3.962, 5.16, 23.388], [2.211, 9.299, 23.114], [6.033, 2.077, 16.667], [9.213, 1.325, 22.924], [9.145, 0.302, 19.362], [7.46, 6.526, 24.86], [1.975, 5.296, 19.092], [2.01, 0.105, 13.873], [0.492, 5.552, 21.21], [8.767, 3.51, 19.774], [3.961, 3.721, 24.921], [9.132, 6.687, 20.81], [9.111, 10.149, 16.413], [5.564, 6.734, 20.638], [9.76, 4.94, 14.83], [3.787, 2.735, 20.847], [1.348, 2.7, 18.738], [9.695, 8.563, 17.792], [7.454, 3.812, 20.459], [7.343, 9.945, 17.536], [1.365, 6.704, 16.752], [2.905, 0.715, 15.602], [0.462, 9.599, 19.23], [3.635, 10.458, 12.802], [9.23, 3.354, 15.63], [4.239, 5.696, 12.605], [3.733, 1.731, 17.904], [1.017, 8.923, 13.37], [1.33, 1.531, 12.786], [7.811, 0.114, 14.907], [0.792, 2.572, 15.652], [4.188, 9.481, 17.588], [7.565, 7.866, 20.657], [5.306, 0.399, 17.025], [9.45, 8.395, 15.112], [4.715, 2.727, 14.378], [5.057, 5.72, 16.335], [2.059, 1.961, 16.997], [5.171, 4.054, 15.478], [4.007, 5.404, 21.325], [3.187, 4.046, 16.617], [9.921, 6.59, 16.744], [6.612, 10.4, 14.357]]}, "structure_after_r2SCAN": {"cell_angstrom": [10.5, 10.5, 30.0], "elements": "O Si O Si O O Si Si O Si O Si O O O O Si O O O O Si Si O O O Si O O O O O Si O O O O Si O O O O Si O O Si Si Si O O O Si O O Si O O O O O O Si Si O O O O O Si Si Si Si O Hf O O Hf O O O Hf Hf O O O Hf O Hf O Hf O O Hf O O O O Hf O O O O O Hf Hf O O Hf Hf O O Hf Hf O Hf O O Hf O O O O O O O O Hf O Hf O Hf O O O O O O Hf O O O Hf Hf Hf O O O O B O O O U O U O O O O O O O O U O O O U U O O U B", "tags": "00111000011111000101011110011001010101110110101111110011011000000000001111222222211212111121222212111111212122222222212111122221112212121111211111111111111111111111111111111", "positions_angstrom": [[10.264, 2.8, 5.349], [2.263, 7.018, 6.893], [2.177, 5.964, 10.834], [8.794, 0.258, 11.341], [4.25, 7.32, 10.589], [3.798, 2.827, 8.138], [10.419, 5.594, 7.389], [8.931, 3.667, 5.858], [3.517, 6.931, 5.89], [5.035, 7.004, 12.0], [7.523, 0.151, 10.28], [3.944, 2.684, 9.742], [8.062, 4.257, 11.642], [5.264, 1.741, 9.934], [2.628, 7.058, 8.474], [5.298, 7.05, 7.714], [6.586, 6.3, 8.306], [8.83, 9.632, 12.516], [7.691, 7.498, 8.371], [8.835, 6.44, 10.514], [1.378, 5.684, 6.71], [9.754, 9.464, 13.864], [4.803, 9.855, 12.311], [4.149, 4.142, 10.467], [10.356, 0.299, 10.682], [4.754, 1.205, 6.197], [3.985, 2.627, 6.534], [6.032, 0.253, 12.871], [-0.065, 0.63, 17.335], [5.816, 10.239, 8.167], [1.142, 0.468, 5.979], [4.974, 8.326, 12.882], [9.658, 3.0, 8.419], [7.65, 6.8, 16.612], [2.437, 2.69, 5.985], [5.175, 10.411, 15.023], [10.167, 6.987, 8.165], [7.516, 5.649, 11.011], [2.371, 3.892, 12.409], [9.163, 6.508, 18.859], [7.506, 3.908, 5.071], [5.048, 9.826, 10.699], [5.966, 0.258, 9.742], [3.308, 9.922, 7.289], [8.825, 2.59, 9.701], [5.055, 7.336, 6.127], [0.513, 9.546, 9.848], [9.051, 7.404, 9.235], [6.54, 5.526, 9.722], [8.681, 1.727, 12.081], [9.589, 8.776, 9.786], [3.217, 4.936, 11.548], [1.452, 8.335, 6.385], [1.031, 9.946, 8.386], [2.68, 7.312, 10.064], [2.516, 2.184, 10.416], [5.306, 8.948, 5.903], [1.719, 8.587, 10.446], [6.579, 6.497, 12.021], [5.923, 6.235, 5.261], [10.247, 4.506, 8.571], [1.723, 9.815, 6.964], [6.281, 4.722, 5.833], [6.855, 5.044, 7.322], [4.933, 3.802, 5.905], [8.547, 2.899, 7.24], [9.44, 5.187, 6.168], [0.447, 2.175, 7.834], [0.943, 2.064, 6.264], [4.836, 10.209, 6.862], [1.554, 2.697, 11.661], [9.065, 3.04, 11.235], [9.777, 8.685, 20.532], [6.685, 10.074, 19.434], [-0.17, 6.962, 24.712], [-0.175, 9.403, 24.774], [8.58, 3.015, 24.351], [1.576, 7.011, 22.754], [3.326, 6.96, 24.711], [1.577, 1.763, 22.77], [1.576, 8.257, 24.343], [1.798, 6.941, 20.61], [-0.173, 3.234, 20.863], [8.576, 9.736, 22.96], [0.136, 3.405, 11.28], [5.079, 3.015, 24.351], [1.651, 0.658, 19.217], [4.994, 2.384, 20.692], [5.064, 0.924, 19.178], [1.586, 2.126, 20.69], [5.074, 7.015, 22.753], [6.852, 3.231, 21.394], [-0.171, 5.598, 23.235], [1.577, 4.481, 22.954], [6.828, 9.403, 24.776], [-0.172, 4.16, 24.77], [10.132, 0.35, 14.672], [8.577, 8.259, 24.344], [3.323, 8.331, 21.015], [-0.155, 0.689, 21.078], [6.829, 0.687, 21.112], [3.86, 6.675, 18.769], [9.566, 4.72, 17.193], [3.289, 9.805, 19.623], [3.327, 10.85, 23.252], [6.826, 5.688, 20.908], [8.58, 7.011, 22.757], [8.54, 2.152, 20.773], [6.828, 10.851, 23.254], [5.079, 4.486, 22.956], [6.829, 1.718, 24.728], [1.578, 3.013, 24.352], [-0.173, 10.85, 23.252], [8.581, 4.481, 22.952], [6.831, 5.597, 23.233], [-0.169, 1.716, 24.728], [3.325, 9.402, 24.772], [-0.407, 4.642, 19.298], [3.329, 1.716, 24.727], [6.737, 4.362, 15.085], [5.668, 3.946, 19.575], [1.559, 8.594, 19.245], [3.293, 0.627, 21.149], [5.078, 9.74, 22.964], [6.831, 4.16, 24.766], [5.078, 1.767, 22.77], [5.077, 8.258, 24.343], [5.046, 8.873, 19.342], [2.612, 6.073, 17.433], [8.373, 2.233, 16.501], [3.327, 5.597, 23.235], [1.576, 9.736, 22.961], [5.353, 2.53, 16.438], [8.578, 1.762, 22.771], [8.55, 0.729, 19.239], [6.826, 6.963, 24.706], [1.408, 5.684, 18.965], [1.785, 0.17, 13.877], [-0.132, 5.939, 21.066], [8.173, 3.96, 19.657], [3.327, 4.158, 24.768], [8.517, 7.073, 20.657], [8.638, 10.548, 16.308], [4.941, 7.138, 20.47], [9.262, 5.362, 14.741], [3.19, 3.184, 20.72], [0.809, 3.093, 18.624], [9.148, 8.985, 17.726], [6.827, 4.242, 20.313], [6.799, 10.393, 17.378], [0.871, 7.037, 16.619], [2.54, 1.073, 15.544], [-0.134, 10.02, 19.186], [3.35, 10.329, 12.755], [8.728, 3.754, 15.493], [4.179, 5.733, 12.644], [3.156, 2.119, 17.827], [0.754, 8.976, 13.485], [1.229, 1.581, 12.727], [7.453, 0.522, 14.749], [0.3, 2.95, 15.494], [3.638, 9.878, 17.436], [7.01, 8.295, 20.459], [4.737, 0.806, 16.861], [9.005, 8.67, 15.093], [4.44, 3.054, 14.01], [4.494, 6.023, 16.043], [1.513, 2.305, 16.89], [4.635, 4.415, 15.132], [3.365, 5.858, 21.15], [2.684, 4.316, 16.424], [9.413, 6.966, 16.662], [6.257, 10.743, 14.23]]}, "run_times": ["melt and quench of 2 cells with the learned potential PET-MAD, 64 runs (173 atoms): 2,401 to 6,276 s each on 4 vCPUs (AMD EPYC, Intel Xeon).", "r²SCAN relaxation, 126 runs (173 atoms): 574 to 7,458 s each on 16 vCPUs (AMD EPYC, Intel Xeon).", "HSE06 single point, 4 runs (173 atoms): 693 to 2,666 s each on 16 vCPUs (AMD EPYC, Intel Xeon)."]}